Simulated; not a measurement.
{"formula": "PdF3", "space_group": "P321", "property": "magnetic ordering temperature, exchange couplings and magnons", "method": {"name": "r²SCAN linear response, with a classical Monte Carlo", "program": "The DFT code and UppASD 6.0.2"}, "notes": ["These values belong to the calculated collinear order, which may well not be the real one, and another order would have others.", "The spins are turned slightly, with all the electrons free to relax, and the energy is mapped on E = −Σ J e·e over pairs of unit vectors, so a positive J favours parallel spins.", "The Curie–Weiss temperature is much rougher than an ordering temperature, and can have the wrong sign where couplings compete.", "A coupling's neighbours are the number of such pairs that an atom of its first site has, on average.", "An element's sites are numbered as they come in the structure.", "The remaining notes are on the crystal's structure and ground state.", "A real form can lie above another if it is made at high pressure or temperature. DFT can also misrank two forms, as r²SCAN puts rutile above anatase, and hcp Co above bcc.", "Without a U, r²SCAN can turn an insulating oxide or halide with moments into a metal.", "r²SCAN can give a metal moments that are too large, or that the real one lacks, and can choose the wrong order."], "caution": "Some of these results are doubtful; see the notes after them.", "structure": {"cell": {"a": 5.213, "c": 7.256}, "sites": [["Pd", "1a", 0, 0, 0], ["Pd", "2d", "1/3", "2/3", 0.3424], ["F", "3f", 0.6252, 0, 0.5], ["F", "6g", 0.0641, 0.3406, 0.1847]], "relaxed_in": "r²SCAN", "starting_structure": "a calculated one from the Materials Project"}, "values": {"curie_temperature_K": 177, "mean_field_temperature_K": 222, "curie_weiss_temperature_K": -20, "model_keeps_the_order": true, "magnon_bandwidth_meV": 507, "spin_wave_stiffness_meV_Å2": 1260, "exchange_stiffness_pJ_per_m": 2.9, "mean_spins_with_what_they_induce_μB": {"Pd1": 1.69, "Pd2": 0.35}, "chief_couplings": [{"pair": "Pd2–Pd2", "distance_Å": 3.78, "neighbours": 3, "spins": "parallel", "J_meV": 9.8}, {"pair": "Pd2–Pd2", "distance_Å": 5.21, "neighbours": 6, "spins": "parallel", "J_meV": -0.23}, {"pair": "Pd2–Pd2", "distance_Å": 5.81, "neighbours": 3, "spins": "parallel", "J_meV": -0.8}, {"pair": "Pd1–Pd2", "distance_Å": 3.9, "neighbours": 6, "spins": "opposed", "J_meV": -6.2}, {"pair": "Pd1–Pd2", "distance_Å": 7.68, "neighbours": 6, "spins": "opposed", "J_meV": -2.6}, {"pair": "Pd1–Pd1", "distance_Å": 5.21, "neighbours": 6, "spins": "parallel", "J_meV": 2.0}]}, "measured": ["Measured on Pd2F6 (R-3): Curie temperature 10 K.", "Measured on Pd2F6 (LiSbF6 type, R-3): Curie-Weiss temperature 13 K."], "ground_state": {"method": "r²SCAN", "program": "dft", "energy_above_hull_meV_per_atom": 69, "magnetic_order": "ferrimagnetic"}, "notes_on_the_results": {"notes": ["An oxide or a halide without a gap is often a false metal, whose couplings can be far from the real crystal's.", "In this calculation it is a metal.", "All of one atom's couplings add up to: Pd1 +65.5, Pd2 +52.4 meV. In such a sum each counts as positive where it favours this order. The model fades them out between 12 and 24 Å, and each sum is of the faded ones, though the chief couplings are given whole. In the model, parallel spins lie 35 meV per spin above this order, with the structure held.", "In the model this order is stable against every small turn, so no spiral, canting or other order lies lower.", "Pairs with the small moments of Pd2 carry 92% of the couplings. Such moments change their size as they turn, which the model leaves out, so the temperatures are rough. In a ferrimagnet the Curie–Weiss temperature describes only the susceptibility far above the transition, and says little about the transition itself.", "The magnons are from linear spin-wave theory without anisotropy. The higher magnons would be broadened by the electrons' spin flips.", "The response is on a k-mesh of 700 points, with a smearing of 0.1 eV.", "A metal's distant couplings converge slowly. In our test on 142 metals of up to 16 atoms, by the force theorem, a k-mesh 1.5 times as fine, with the couplings faded out by 36 Å, changed the mean-field temperature by a median 1%. It changed those stiffnesses and magnon speeds that we would give as values by a median 3%, and one in ten by over 14%, and it reversed the order's stability against small turns in 9 of the metals.", "The remaining notes are on the crystal's structure and ground state.", "The crystal lies 69 meV per atom above another structure of this formula, one from our own calculations in space group R-3.", "The Pd ions lie on a symmetry axis and, by a rough count from the net moment, may have their d level partly filled. Uniform strains that split it led to no clearly lower state, but no run started from a Jahn–Teller distortion that alternates from ion to ion. So r²SCAN could have missed a gap that needs such a distortion, or an order of the orbitals or charges."]}, "run_times": {"this_property": ["r²SCAN single point (12 atoms, 100 k-points, spin-polarised, light settings): 10 s on 4 vCPUs (AMD EPYC).", "r²SCAN single point with exchange couplings (12 atoms, 700 k-points, spin-polarised): 8.5 min on 8 vCPUs (Intel Xeon).", "UppASD, classical Heisenberg Monte Carlo temperature scan with the model's ground state and spin waves (3 spins and 1,569 couplings per cell, supercells of some thousands of spins): 5.7 min on 2 vCPUs (AMD EPYC).", "Together these used 80 vCPU-minutes."]}}